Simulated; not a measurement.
{"formula": "NaF", "space_group": "Fm-3m", "property": "the optical frequencies, with the atoms that move in each", "method": {"name": "lattice dynamics at Γ, starting from the crystal as relaxed in LDA", "program": "our DFT code", "run_in": "LDA", "as_run": ["Our DFT code calculated the vibrations at Γ by perturbation theory in LDA, for the relaxed crystal."], "in_general": "The harmonic frequencies at the zone centre of the primitive cell are calculated in the ground state's own method and magnetic order, for a metal or an insulator. They leave out the longitudinal shift, anharmonicity and the rest of the zone, so they can't show that a crystal is stable. Against 15 or more crystals' measurements, r²SCAN's and HSE06's highest frequency was typically 2 or 3% off, more if soft. Our DFT code gives the force constants, or VASP the forces on displaced atoms, from which our own scripts take them. The scripts impose the crystal's symmetry and the acoustic sum rule, and find the modes."}, "notes": ["Our DFT code calculated the vibrations at Γ by perturbation theory in LDA, for the relaxed crystal."], "values": {"lowest_optical_vibration_at_Γ_in_cm⁻¹": 276, "highest_vibration_at_Γ_without_the_longitudinal_shift_in_cm⁻¹": 276}, "structure": {"cell": {"a": 4.502}, "sites": [["Na", "4a", 0, 0, 0], ["F", "4b", 0.5, 0.5, 0.5]], "relaxed_in": "LDA", "starting_structure": "a measured one from the Crystallography Open Database"}, "notes_on_the_results": {"notes": ["Optical vibrations at Γ in cm⁻¹: 276 (×3). Its kinetic energy is 55% F and 45% Na. In a polar crystal these are the transverse frequencies.", "Each element's frequency in cm⁻¹, if one of its atoms moved in every primitive cell, all in step, with the other atoms held, as a root mean square over sites and directions: Na 185 and F 204. That leaves out the forces between an atom and its own copies, the nearest 3.2 Å away, so an atom that moved alone could be far faster. The root mean square of all the frequencies at Γ, with the three acoustic ones as zero, is 195 cm⁻¹."]}, "run_times": {"this_calculation": ["Our DFT code, LDA DFPT Γ-point phonons with their ground state (2 atoms, 7×7×7 k-mesh): 3 s on 4 vCPUs (Intel Xeon)."]}}